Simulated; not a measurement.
{"formula": "Y3ScO6", "space_group": "R-3", "property": "barrier to an ion's migration", "of": {"ion": "O", "charge": -2, "mechanism": "vacancy", "path": "the easiest"}, "method": {"name": "r²SCAN in a supercell, on paths from nudged elastic bands in the learned potential PET-MAD", "program": "The DFT code, with UPET 0.3.1 and ASE 3.30 for the paths", "known_error": "For doubly charged ions in crystals without moments we have compared only four barriers with measurements, which plain r²SCAN missed by 0.1 to 0.3 eV, three of them too low."}, "notes": ["The barrier is the least energy, above the lowest form of one isolated vacancy, at which the hops that were found join into an endless path. The energy to make the vacancy, its binding to other defects, and zero-point motion are left out.", "The supercell has 60 atoms and repeats every 9.4 Å, with the crystal's lattice held. The vacancy is made by removing O²⁻, against a uniform background charge, so no polaron goes with it.", "The potential's own values come from structures that the learned potential PET-MAD relaxed and DFT didn't. The potential was trained on r²SCAN, and has no notion of charge.", "The limiting hop is that of DFT's path, and needn't be the one that sets the potential's own barrier.", "Within one search, any second potential only recalculates the energies, with no atom moved, and its figures aren't given here.", "An element's sites are numbered in the order in which the structure lists them.", "Fixed settings of the search for hops, unless a run says otherwise: BFGS relaxes the defect's forms to 0.015 eV/Å or for 150 steps, whichever comes first. A band starts with 5 to 9 images between its ends, and has springs of 1 eV/Å² and the improved tangent. FIRE moves it to 0.3 eV/Å or for 25 steps, and then, with its top image climbing and looser limits for the others, to 0.04 eV/Å or for 80 steps. A band that passes a resting place is split there. A top image that hasn't settled is then moved on its own, by BFGS. A hop is given up if its ends relax to other places, if over 0.12 eV/Å is left on its top image, or if an atom jumps over 2.2 Å between images. In a larger cell BFGS relaxes each form and saddle to 0.01 eV/Å or for 110 steps, with a saddle kept from moving along its band. Any band still running 120 minutes into the search is stopped, and so is any relaxation at 180 minutes.", "Fixed settings of DFT's correction of a hop: it takes up to 10 quasi-Newton steps, which start from the potential's force constants and move no atom over 0.2 Å. They end once the next is predicted to change the energy by under 0.02 eV, or 0.06 after the last that is allowed, and that change is added. A saddle whose first forces reach 0.15 eV/Å (rms) is also tested by a step off it, if any step is left.", "The remaining notes are on the crystal's structure and ground state.", "The gap in r²SCAN is typically 20 to 30% too narrow, by our tests."], "caution": "Some of these results are doubtful; see the notes after them.", "values": {"barrier_eV": 0.9, "path_crosses_the_crystal": "in all three directions", "hops_calculated_in_DFT": [{"between": "O1 and O1", "length_Å": 3.1, "saddle_above_the_lowest_form_eV": 0.76}, {"between": "O2 and O2", "length_Å": 2.82, "saddle_above_the_lowest_form_eV": 0.85}, {"between": "O2 and O2", "length_Å": 3.22, "direction": "in the ab plane", "saddle_above_the_lowest_form_eV": 0.87}, {"between": "O2 and O2", "length_Å": 2.93, "saddle_above_the_lowest_form_eV": 0.9}, {"between": "O2 and O1", "length_Å": 2.92, "saddle_above_the_lowest_form_eV": 0.91}], "energy_above_the_lowest_form_eV": {"O2": 0.0, "O1": 0.13}, "neighbours_of_the_moving_ion": {"at_the_limiting_saddle": "2 Y at 2.06 Å and 6 O at 3.02 to 3.41 Å", "nearest_other_atom_there": "Y at 3.42 Å", "nearest_Y_there_had_they_not_moved": "1.73 Å", "nearest_Y_when_it_is_on_its_lattice_site": "3 at 2.22 to 2.33 Å"}, "by_the_learned_potential_alone": {"barrier_without_size_correction_eV": null, "energies_along_the_limiting_hop_without_size_correction_eV": [0.0, 0.64, 1.27, 1.6, 1.26, 0.64, 0.02], "limiting_hop_bows_by_Å": 0.0}}, "structure": {"cell": {"a": 9.444, "c": 10.956}, "sites": [["Y", "18f", 0.0412, 0.267, 0.2058], ["Sc", "3a", 0, 0, 0], ["Sc", "3b", 0, 0, 0.5], ["O", "18f", 0.0278, 0.1856, 0.8797], ["O", "18f", 0.0274, 0.2092, 0.4033]], "relaxed_in": "r²SCAN", "starting_structure": "a calculated one from the Materials Cloud three-dimensional crystals database, as copied in the data set Massive Atomic Diversity"}, "ground_state": {"method": "r²SCAN", "program": "dft", "energy_above_hull_meV_per_atom": 0, "magnetic_order": "none"}, "notes_on_the_results": {"notes": ["As the potential relaxes it in this supercell, without DFT, the vacancy is lowest at O2. It is 0.16 eV higher at O1.", "The barrier isn't corrected for the strain between the defect and its periodic copies, which is often worth 0.1 eV. The potential's correction, from a cell of 180 atoms (14.5 Å), wasn't applied, since the potential is too far from r²SCAN here. By a sum over point charges, the charge's interaction with its copies makes the barrier too high by about 0.6 eV divided by the static permittivity, which wasn't calculated.", "On the potential's vacancy and saddle, r²SCAN found forces of 0.66 eV/Å (rms). Relaxing them in r²SCAN moved atoms by up to 0.26 Å. That took 3 steps for the vacancy and 1 step for the saddle.", "The potential's own barrier has no value, since the top of a hop that may decide the barrier changes from 1.60 to 1.01 eV between supercells of 60 and 180 atoms. Taken as they stand, its energies give 1.54 eV in this supercell.", "The search follows a limited number of forms and hops, and can miss a lower path. Of 14 candidate hops, 9 were followed to a saddle."]}, "run_times": {"this_property": ["The learned potential PET-MAD, relaxations and nudged elastic bands for a vacancy's hops (59 atoms, at least 9 paths, minima and saddles relaxed again with 179 atoms): 3.1 min on 16 vCPUs (Intel Xeon).", "The learned potential PET-MAD, finite-difference Hessian to precondition DFT's steps, 7 runs (59 atoms): 38 to 45 s each on 4 vCPUs (AMD EPYC), summing to 4.9 min.", "r²SCAN single point, 18 runs (59 atoms, 1 k-point, charged cell): 13 to 17 s each on 4 vCPUs (AMD EPYC), summing to 4.5 min.", "Together these used 87 vCPU-minutes."]}}